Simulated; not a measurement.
{"material": "amorphous Ta₀.₇La₀.₃O₂.₂ on GaN", "family": "amorphous insulators on GaN and silicon carbide", "design": {"channel": "GaN", "host": "Ta", "guest": "La", "share": 0.3, "nitrogen": 0}, "what": "one cell of amorphous Ta₀.₇La₀.₃O₂.₂", "formula": "La9Ta21O66", "method": "Quenched from the melt with the learned potential PET-MAD, which also gave the vibrations, and relaxed with its cell in r²SCAN (our DFT code). The gap with vibrations is from one snapshot, so its difference from the gap at rest is noisy. A gap is at Γ. It passes over one filled level for every 20 anions, and up to as many empty ones that are spread over fewer than ten atoms. The optical permittivity is from r²SCAN in VASP.", "check_against_measurements": {"summary": "Barriers for holes were compared with 18 photoemission values from three groups, mostly of simple oxides on GaN. A change of insulator within one group's values was 0.63 eV off, against 1.03 eV for predicting no change, but among the metal oxides alone it was hardly better than predicting no change. Barriers for electrons failed the same check (1.6 eV off, no better than no change), and oxynitrides, the interface's own dipole and the other properties are unchecked.", "properties": {"barrier for holes": {"bar": "missed, with an error in a change of 0.63 eV, where 0.5 was allowed and predicting no change gives 1.03", "least_change_taken_as_resolved": "0.65 eV"}}, "failed": {"barrier for electrons": "an error in a change of 1.63 eV, against a bar of 0.50 and 1.60 for predicting no change"}}, "known_limit": "Against 12 measured cases on GaN and SiC, ten of this method's conduction edges were within about 0.8 eV, as often high as low. MgO's was about 3 eV too low, and that of an oxide of Al and Ti 1.5 eV too high. So a change in the barrier for electrons between insulators was no better than predicting none.", "caveats": ["By our own rule, a cell is partly crystallised if its cations' strongest Bragg peak is over half a perfect crystal's. Glassy ones have 0.15 to 0.4 of it, and some lie between.", "The hybrid's gaps of these glasses can miss those of real films by about 2 eV either way. Silica's is 9.9 eV against a measured 8.9 (Afanas'ev and Stesmans, 2000), and MgO's barriers on GaN are 2.3 eV for holes and 0.1 for electrons, against a measured 1.2 and 2.8 (Supardan and colleagues, 2019)."], "quench_ps": 14.1, "partly_crystallised": false, "density_g_cm3": 7.383, "optical_permittivity_zz": 4.192, "gap_ev": {"r2scan": 4.041, "hse06": 5.119, "dielectric_dependent_pbe0": 5.782, "dielectric_dependent_pbe0_with_vibrations": 5.364}, "cations": {"La": {"anions_around": 7.556, "median_bond_angstrom": 2.489}, "Ta": {"anions_around": 5.762, "median_bond_angstrom": 1.976}}, "largest_force_left_ev_angstrom": 0.016, "structure_from_learned_potential": {"lattice_angstrom": [[11.104, 0.0, 0.0], [0.0, 11.104, 0.0], [0.0, 0.0, 11.104]], "sites_fractional": [["O", 0.1515, 0.1759, 0.2281], ["O", 0.3811, 0.1367, 0.2841], ["La", 0.3938, 0.5306, 0.8273], ["La", 0.7863, 0.2902, 0.4589], ["O", 0.5387, 0.6573, 0.7196], ["O", 0.7447, 0.618, 0.8429], ["O", 0.6887, 0.9071, 0.6201], ["O", 0.4386, 0.9214, 0.1351], ["Ta", 0.3147, 0.2228, 0.9383], ["La", 0.3215, 0.344, 0.2385], ["O", 0.7948, 0.3382, 0.8376], ["Ta", 0.9896, 0.2834, 0.2411], ["O", 0.3429, 0.4753, 0.4142], ["La", 0.5327, 0.0443, 0.6779], ["O", 0.1908, 0.6721, 0.4702], ["O", 0.0785, 0.9266, 0.8488], ["Ta", 0.1457, 0.7532, 0.1785], ["O", 0.6704, 0.4769, 0.3673], ["O", 0.132, 0.4258, 0.3096], ["O", 0.313, 0.6479, 0.6727], ["Ta", 0.2376, 0.972, 0.7865], ["O", 0.5892, 0.9753, 0.2927], ["O", 0.7312, 0.3227, 0.0582], ["Ta", 0.1762, 0.4992, 0.4565], ["Ta", 0.994, 0.8248, 0.7281], ["O", 0.4996, 0.4381, 0.1807], ["La", 0.9676, 0.4569, 0.7084], ["O", 0.2001, 0.3893, 0.5924], ["O", 0.9055, 0.1553, 0.1883], ["O", 0.8642, 0.0994, 0.9276], ["O", 0.5728, 0.7418, 0.2918], ["O", 0.157, 0.8608, 0.6538], ["La", 0.5317, 0.5683, 0.505], ["Ta", 0.6795, 0.743, 0.7255], ["Ta", 0.6581, 0.4142, 0.208], ["O", 0.6397, 0.8128, 0.0617], ["O", 0.7204, 0.6767, 0.5769], ["Ta", 0.7187, 0.8452, 0.2201], ["O", 0.9341, 0.7898, 0.5624], ["O", 0.1634, 0.5995, 0.0813], ["Ta", 0.4876, 0.8366, 0.9776], ["Ta", 0.7279, 0.1802, 0.9565], ["Ta", 0.741, 0.4724, 0.9408], ["Ta", 0.8298, 0.9299, 0.5298], ["O", 0.3265, 0.3246, 0.7932], ["O", 0.3154, 0.7312, 0.2359], ["O", 0.952, 0.998, 0.6442], ["O", 0.9247, 0.5146, 0.9675], ["O", 0.2626, 0.3674, 0.0203], ["O", 0.8329, 0.8297, 0.7993], ["O", 0.0402, 0.6986, 0.2862], ["O", 0.4318, 0.7563, 0.4724], ["O", 0.0662, 0.0021, 0.4214], ["O", 0.9919, 0.2427, 0.4085], ["Ta", 0.2908, 0.7721, 0.5718], ["La", 0.0218, 0.0298, 0.0606], ["O", 0.0477, 0.8076, 0.052], ["O", 0.5871, 0.4328, 0.876], ["Ta", 0.2801, 0.2382, 0.6405], ["O", 0.0043, 0.5117, 0.51], ["O", 0.6388, 0.0814, 0.0608], ["O", 0.0389, 0.3306, 0.078], ["O", 0.5754, 0.868, 0.8308], ["O", 0.3562, 0.1116, 0.7906], ["O", 0.843, 0.0871, 0.4739], ["O", 0.1672, 0.9291, 0.2136], ["O", 0.8552, 0.3896, 0.2657], ["O", 0.4401, 0.6828, 0.9716], ["O", 0.6155, 0.1852, 0.827], ["O", 0.6158, 0.2392, 0.2578], ["O", 0.1569, 0.1174, 0.6863], ["O", 0.4282, 0.1861, 0.0565], ["O", 0.3303, 0.9008, 0.9079], ["O", 0.3612, 0.9138, 0.6659], ["O", 0.1886, 0.1176, 0.9455], ["Ta", 0.526, 0.105, 0.1978], ["Ta", 0.2054, 0.0514, 0.3398], ["O", 0.9508, 0.2582, 0.6289], ["O", 0.6998, 0.54, 0.0908], ["O", 0.8373, 0.9194, 0.1293], ["Ta", 0.4329, 0.8336, 0.2962], ["O", 0.3261, 0.9367, 0.3975], ["Ta", 0.0273, 0.1314, 0.5487], ["Ta", 0.0936, 0.4693, 0.9999], ["O", 0.4163, 0.192, 0.5701], ["La", 0.8598, 0.7379, 0.0002], ["O", 0.1997, 0.1735, 0.48], ["O", 0.7519, 0.4299, 0.6224], ["O", 0.8016, 0.7, 0.2114], ["O", 0.5052, 0.42, 0.6561], ["La", 0.8687, 0.639, 0.4035], ["O", 0.0151, 0.6695, 0.7728], ["O", 0.1347, 0.4611, 0.8415], ["O", 0.6524, 0.213, 0.6025], ["Ta", 0.642, 0.3396, 0.714], ["O", 0.7935, 0.8549, 0.3826]]}, "structure_after_r2scan": {"lattice_angstrom": [[11.08, -0.12, -0.073], [-0.12, 11.108, -0.057], [-0.073, -0.057, 11.16]], "sites_fractional": [["O", 0.1467, 0.1736, 0.2308], ["O", 0.3777, 0.1297, 0.2856], ["La", 0.3895, 0.5353, 0.8175], ["La", 0.7892, 0.2925, 0.4629], ["O", 0.5388, 0.6568, 0.717], ["O", 0.742, 0.6184, 0.8479], ["O", 0.6909, 0.906, 0.6274], ["O", 0.4385, 0.9264, 0.133], ["Ta", 0.317, 0.2271, 0.9388], ["La", 0.3212, 0.3412, 0.239], ["O", 0.7924, 0.3369, 0.8386], ["Ta", 0.9877, 0.2804, 0.2412], ["O", 0.3448, 0.4771, 0.4118], ["La", 0.5363, 0.0428, 0.68], ["O", 0.1909, 0.6725, 0.4579], ["O", 0.086, 0.9269, 0.8467], ["Ta", 0.1438, 0.7557, 0.1739], ["O", 0.6752, 0.4797, 0.3693], ["O", 0.1319, 0.4209, 0.3119], ["O", 0.3153, 0.6495, 0.6559], ["Ta", 0.2428, 0.9729, 0.781], ["O", 0.5842, 0.9739, 0.2953], ["O", 0.7255, 0.3211, 0.0569], ["Ta", 0.1784, 0.4973, 0.4569], ["Ta", 0.9982, 0.8228, 0.7298], ["O", 0.5011, 0.438, 0.1866], ["La", 0.9709, 0.4582, 0.711], ["O", 0.2073, 0.3901, 0.5922], ["O", 0.9023, 0.1544, 0.1787], ["O", 0.8601, 0.097, 0.9265], ["O", 0.567, 0.7403, 0.2893], ["O", 0.1602, 0.8585, 0.652], ["La", 0.5318, 0.5719, 0.5042], ["Ta", 0.682, 0.7424, 0.7304], ["Ta", 0.6601, 0.4129, 0.2108], ["O", 0.6383, 0.8101, 0.0649], ["O", 0.7243, 0.6781, 0.5818], ["Ta", 0.7161, 0.8455, 0.2248], ["O", 0.936, 0.7918, 0.5632], ["O", 0.1648, 0.6012, 0.0812], ["Ta", 0.4886, 0.8389, 0.9781], ["Ta", 0.7253, 0.1771, 0.9577], ["Ta", 0.7399, 0.469, 0.9408], ["Ta", 0.8298, 0.9289, 0.5351], ["O", 0.3289, 0.3276, 0.7946], ["O", 0.3144, 0.7396, 0.2291], ["O", 0.9571, 0.997, 0.6469], ["O", 0.9276, 0.515, 0.9649], ["O", 0.2636, 0.3692, 0.0227], ["O", 0.8403, 0.8244, 0.8039], ["O", 0.0349, 0.6995, 0.2765], ["O", 0.4374, 0.7625, 0.47], ["O", 0.06, 0.0017, 0.4214], ["O", 0.9881, 0.2387, 0.407], ["Ta", 0.2896, 0.7769, 0.56], ["La", 0.0223, 0.0296, 0.0562], ["O", 0.0477, 0.8076, 0.0448], ["O", 0.5848, 0.4341, 0.8723], ["Ta", 0.2851, 0.2383, 0.6413], ["O", 0.0062, 0.5099, 0.5101], ["O", 0.6338, 0.0783, 0.06], ["O", 0.039, 0.334, 0.0825], ["O", 0.5797, 0.867, 0.834], ["O", 0.3579, 0.1162, 0.79], ["O", 0.8412, 0.0868, 0.4829], ["O", 0.1619, 0.9311, 0.2125], ["O", 0.8527, 0.3833, 0.2672], ["O", 0.4346, 0.6866, 0.9661], ["O", 0.6111, 0.1871, 0.8287], ["O", 0.6154, 0.2379, 0.2576], ["O", 0.1602, 0.1168, 0.6848], ["O", 0.427, 0.1895, 0.0622], ["O", 0.3362, 0.9068, 0.9037], ["O", 0.364, 0.9161, 0.6622], ["O", 0.1876, 0.1255, 0.9463], ["Ta", 0.5211, 0.1027, 0.1959], ["Ta", 0.2007, 0.0497, 0.3417], ["O", 0.9552, 0.2596, 0.6285], ["O", 0.7062, 0.5363, 0.0926], ["O", 0.838, 0.9162, 0.1359], ["Ta", 0.4343, 0.8376, 0.2987], ["O", 0.3142, 0.9288, 0.4023], ["Ta", 0.027, 0.1313, 0.5498], ["Ta", 0.0955, 0.4691, 0.0004], ["O", 0.4168, 0.1865, 0.5698], ["La", 0.8544, 0.7326, 0.0116], ["O", 0.1975, 0.1739, 0.4806], ["O", 0.7524, 0.4304, 0.6261], ["O", 0.7938, 0.6995, 0.2187], ["O", 0.5032, 0.4181, 0.6503], ["La", 0.8728, 0.6421, 0.407], ["O", 0.0243, 0.6665, 0.7633], ["O", 0.1375, 0.4588, 0.843], ["O", 0.6519, 0.213, 0.6031], ["Ta", 0.6389, 0.3405, 0.7131], ["O", 0.7878, 0.8556, 0.3877]]}, "run_times": ["r²SCAN and HSE06 on the channel's crystal in our DFT code (4 atoms): 11 s on 16 vCPUs (Intel Xeon).", "melt, quench and vibrations of the glass with PET-MAD, 6 runs (96 atoms): 793 to 2,011 s each on 4 vCPUs (AMD EPYC, Intel Xeon).", "r²SCAN relaxation of the glass in our DFT code, 6 runs (96 atoms): 142 to 574 s each on 16 vCPUs (AMD EPYC, Intel Xeon).", "levels of the glass in our DFT code, once with HSE06 and twice with dielectric-dependent PBE0, 6 runs (96 atoms): 222 to 411 s each on 16 vCPUs (AMD EPYC, Intel Xeon).", "melt and quench of the insulator on the channel with PET-MAD, 10 runs (273 atoms): 825 to 3,302 s each on 16 vCPUs (AMD EPYC, Intel Xeon).", "r²SCAN relaxation of the stack in our DFT code, 10 runs (363 atoms): 360 to 1,024 s each on 16 vCPUs (AMD EPYC, Intel Xeon)."]}